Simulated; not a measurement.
{"formula": "Ca2PdAl6", "space_group": "P-3m1", "property": "orbital make-up of the electronic states", "method": {"name": "r²SCAN, with Löwdin's projections of the states", "program": "our DFT code", "known_error": "In our tests on 61 crystals, our DFT code and VASP agreed within 0.05 eV on a centre and 1 point on a share nine times in ten, but another choice of orbitals often changes a share by 10 to 60% of itself, and typically moves a centre by 0.1 eV, or by 0.3 for an early metal's d and 0.7 for a metal's p."}, "notes": ["Our DFT code projects the states on free atoms' orbitals, made orthogonal by Löwdin's method, and our own script averages over energy, so counts and shares are approximate.", "A shell's centre is the mean energy of the middle 80% of its filled states, over all its element's atoms, and its marks are the means around their 10% and 90% points. Its count includes its share of the bonds, so a formally empty shell has one too.", "Energies are from the Fermi level, and states are counted down to −12 eV, or −17 for Al 3p. A shell may have gaps between its marks, so its centre is a mean and needn't be a level. Weight in a distant band can pull a mark far out, and the centre too.", "Densities of states are of both spins, and are converged to about 5%, except beside narrow peaks and in dips. Those at the Fermi level are averaged over about 0.1 eV, so beside a steep edge they take in its tail.", "The rest of the states lies in shells that aren't named, such as most elements' outer s, or in no orbital, as between the atoms. Most metals' empty p shells aren't projected on, so their neighbours' counts and shares take in part of that weight.", "The empty d shell of Ca is projected on for the shares, and not for the counts.", "The d shell of Ca is wide enough to take in part of the neighbours' states, so its weight at the Fermi level can be too high."], "structure": {"cell": {"a": 5.729, "c": 6.205}, "sites": [["Ca", "2d", "1/3", "2/3", 0.1207], ["Pd", "1a", 0, 0, 0], ["Al", "6i", 0.1675, 0.8325, 0.6712]], "relaxed_in": "r²SCAN", "starting_structure": "a calculated one from the Alexandria database"}, "values": {"filled_shells": {"Pd 4d": {"electrons_per_atom": 9.4, "centre_eV": -3.77, "lower_mark_eV": -4.9, "upper_mark_eV": -2.6}, "Al 3p": {"electrons_per_atom": 2.4, "centre_eV": -3.1, "lower_mark_eV": -7.0, "upper_mark_eV": -0.6}}, "states_at_the_fermi_level_per_eV_per_atom": 0.39, "mean_states_per_eV_per_atom_in_ranges_from_the_fermi_level": {"−1.5 to 0 eV": 0.41, "−0.3 to 0 eV": 0.4, "0 to 0.3 eV": 0.41, "0 to 1.5 eV": 0.37}, "shares_at_the_fermi_level_percent": {"Al 3p": 51, "Ca 3d": 23, "Pd 4d": 7, "the rest": 19}, "states_at_the_fermi_level_per_eV_per_atom_of_its_element": {"Ca 3d": 0.41, "Pd 4d": 0.24, "Al 3p": 0.3}}, "ground_state": {"method": "r²SCAN", "program": "our DFT code", "energy_above_hull_meV_per_atom": 90, "magnetic_order": "none"}, "notes_on_the_results": {"notes": ["Within 1.5 eV of the Fermi level the density of states, per eV and atom and averaged over about 0.1 eV, is highest (0.50) at +0.65 eV. Within 1.5 eV of the Fermi level it is lowest (0.27) at +1.30 eV."]}, "run_times": {"this_property": ["Our DFT code, r²SCAN single point with density of states, 2 runs (9 atoms, 294 k-points, 1,859-point k-mesh for the density of states): 13 to 15 s each on 16 vCPUs (Intel Xeon).", "Of these, the runs added for the analysis of the shells (methods run: r²SCAN) used 3.5 vCPU-minutes.", "Of these, the runs added for the analysis of the Fermi level (methods run: r²SCAN) used 4.0 vCPU-minutes.", "A calculation may also rest on runs that weren't added for it."]}}